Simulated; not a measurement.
{"formula": "NaBa4CuO4(CO3)2", "space_group": "I-42m", "property": "dielectric response", "method": {"name": "r²SCAN perturbation theory, at 0 K", "program": "dft", "known_error": "In our tests against measurements, in r²SCAN, electronic permittivities under 5, in transition metals' compounds, were typically 10% off (4 crystals), and static ones under 20 were 4% off (85, mostly measured at room temperature)."}, "notes": ["Our six compounds of Cu had electronic permittivities 15 to 38% too high.", "The indices and the reflectance, at normal incidence, hold well below the gap and above the vibrations, and the polarisability is by Clausius and Mossotti's relation. A single permittivity is a mean over directions, and the single index and the reflectance follow from the mean electronic permittivity. The principal indices are listed lowest first, and the birefringence is their spread.", "Tensors have x along a and y in the plane of a and b, and a Born tensor is that of the atom at its site's listed position, with a row for each direction of the field. An element's sites are numbered in the structure's order.", "The listed frequencies are harmonic, at Γ and transverse, with each degenerate set given once. Stability away from Γ wasn't calculated.", "The static permittivity is for a cell that keeps its shape, so it leaves out any part from a piezoelectric strain.", "The remaining notes are on the crystal's structure and ground state.", "In our tests on oxides and fluorides of Cu or Ag that is beyond divalent, the gap in r²SCAN was typically 45 to 65% narrower than HSE06's, which may itself be too wide."], "structure": {"cell": {"a": 5.826, "c": 15.427}, "sites": [["Na", "2a", 0, 0, 0], ["Ba", "8h", 0, 0.5, 0.1173], ["Cu", "2b", 0, 0, 0.5], ["C", "4e", 0, 0, 0.2322], ["O", "4e", 0, 0, 0.148], ["O", "8i", 0.1367, 0.1367, 0.2722], ["O", "8i", 0.2229, 0.2229, 0.5024]], "relaxed_in": "r²SCAN", "starting_structure": "a calculated one from the Materials Project"}, "values": {"static_permittivity": 12.5, "electronic_permittivity": 3.5, "ionic_permittivity": 9.0, "refractive_index": 1.87, "principal_refractive_indices": [1.825, 1.893, 1.893], "birefringence": 0.068, "reflectance_below_the_gap": 0.092, "electronic_polarisability_Å3_per_formula_unit": 28.4, "static_permittivity_tensor": [[13.1, 0, 0], [0, 13.1, 0], [0, 0, 11.2]], "electronic_permittivity_tensor": [[3.58, 0, 0], [0, 3.58, 0], [0, 0, 3.33]], "born_charges_e": [{"site": "Na", "mean": 1.26, "tensor": [[1.35, 0, 0], [0, 1.35, 0], [0, 0, 1.09]]}, {"site": "Ba", "mean": 2.68, "tensor": [[3.07, 0.06, 0], [-0.04, 2.2, 0], [0, 0, 2.78]]}, {"site": "Cu", "mean": 1.09, "tensor": [[1.61, 0, 0], [0, 1.61, 0], [0, 0, 0.05]]}, {"site": "C", "mean": 2.28, "tensor": [[1.76, 1.47, 0], [1.47, 1.76, 0], [0, 0, 3.31]]}, {"site": "O1", "mean": -1.74, "tensor": [[-1.3, -0.12, 0], [-0.12, -1.3, 0], [0, 0, -2.63]]}, {"site": "O2", "mean": -1.69, "tensor": [[-1.66, -0.54, -0.52], [-0.54, -1.66, -0.52], [-0.47, -0.47, -1.77]]}, {"site": "O3", "mean": -1.85, "tensor": [[-1.95, -0.21, -0.04], [-0.21, -1.95, -0.04], [-0.01, -0.01, -1.64]]}], "infrared_active_frequencies_cm-1": [41, 75, 108, 113, 134, 154, 157, 170, 185, 192, 213, 255, 266, 374, 402, 512, 606, 677, 695, 861, 1080, 1418, 1448], "permittivity_that_each_adds": [2.3, 0.03, 0.07, 0.01, 2.1, 1.53, 1.52, 0.1, 0.02, 0.01, 0.0, 0.16, 0.33, 0.27, 0.13, 0.0, 0.19, 0.0, 0.0, 0.02, 0.0, 0.1, 0.09], "other_optical_frequencies_cm-1": [91, 102, 158, 159, 169, 200, 229, 242, 457, 618, 674, 1080, 1410], "highest_polar_longitudinal_frequency_cm-1": 1482}, "ground_state": {"method": "r²SCAN", "program": "dft", "energy_above_hull_meV_per_atom": 0, "magnetic_order": "none"}, "notes_on_the_results": {"notes": ["Of the 9.00 that the ions add to the mean permittivity, 2.30 comes from the vibration at 41 cm⁻¹ (kinetic energy 82% O and 14% Ba), 2.10 from that at 134 cm⁻¹ (45% O and 31% Ba) and 1.53 from that at 154 cm⁻¹ (75% O, 12% C and 11% Ba). The polar vibrations' mean frequency, weighted by what each adds and taken over inverse squares, is 74 cm⁻¹.", "The lowest optical vibration's kinetic energy is 82% O and 14% Ba, and the highest one's 73% C and 27% O."]}, "run_times": {"this_property": ["r²SCAN DFPT Γ-point phonons, permittivity and Born charges with their ground state (18 atoms, 75 k-points, further k-points of its own for the field's response): 71 s on 16 vCPUs (Intel Xeon)."]}}